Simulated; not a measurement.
{"formula": "Ti4ZnIn3", "space_group": "P4/mmm", "property": "magnetic ground state among collinear orders", "method": {"name": "r²SCAN", "program": "dft", "known_error": "On metals with no moment on V to Ni or in an f shell in our tests, it told rightly whether a magnet has a net moment or is an antiferromagnet in 4 of 7, gave moments to 7 of 18 that have no magnetic order, and made weak magnets' moments several times too large. Its competing phases and elements may have used one too. Put on one zero, their energies agreed within 0.13 meV per atom in nine of ten, but about one magnetic run in fifty ended in another state."}, "notes": ["The moments are spins alone, and a site's is that within a sphere whose radius is about 0.4 of its atom's shortest bond.", "A label such as Ti1 counts that element's sites, in the structure's order.", "r²SCAN can give a metal moments that are too large, or that the real one lacks, and can choose the wrong order."], "caution": "Some of these results are doubtful; see the notes after them.", "structure": {"cell": {"a": 2.952, "c": 16.686}, "sites": [["Ti", "2g", 0, 0, 0.1093], ["Ti", "2g", 0, 0, 0.3714], ["Zn", "1c", 0.5, 0.5, 0], ["In", "1d", 0.5, 0.5, 0.5], ["In", "2h", 0.5, 0.5, 0.2416]], "relaxed_in": "r²SCAN", "starting_structure": "a calculated one from the Alexandria database"}, "values": {"magnetic_order": "antiferromagnetic", "kind_of_order_is_decided_in_this_method": true, "net_moment_μB_per_formula_unit": 0.0, "site_moments_μB": {"Ti1": [0.81, -0.81], "Ti2": [0.38, -0.38]}, "list_of_orders": [{"order": "the ground state's order (spins opposed in none of the Ti1–Ti1 pairs at 2.95 Å, none at 3.64 Å and all of the Ti2–Ti2 pairs at 4.29 Å)", "energy_meV_per_magnetic_atom": -13.4}, {"order": "spins opposed in none of the Ti1–Ti1 pairs at 2.95 Å, all at 3.64 Å and all of the Ti2–Ti2 pairs at 4.29 Å", "energy_meV_per_magnetic_atom": -0.3}, {"order": "parallel spins (0.8 μB on only half of the Ti)", "energy_meV_per_magnetic_atom": 0}, {"order": "spins opposed in all of the Ti1–Ti1 pairs at 2.95 Å, none at 3.64 Å and all of the Ti2–Ti2 pairs at 4.29 Å", "energy_meV_per_magnetic_atom": 58}]}, "ground_state": {"method": "r²SCAN", "program": "dft", "energy_above_hull_meV_per_atom": 16}, "notes_on_the_results": {"notes": ["By their coarse meshes of k-points, the list's energies can be several meV off.", "Spins are parallel out to 12.70 Å, and opposed in 1/5 of the Ti1–Ti1 pairs at 13.04 Å and in none at 13.20 Å. That leaves out the Ti atoms with smaller moments. The spins form (001) layers 3.6 to 13.0 Å apart, two up and two down.", "This is the lowest state found from 14 collinear starts. The list's distances and energies, per magnetic atom, are from rougher runs with fewer k-points, on the structure relaxed from parallel spins. With the two compared states relaxed and with the full k-points, this state lies 6.5 meV per magnetic atom below parallel spins. The list leaves out further states, from +7.6 up. The atoms that count as magnetic here are half of the Ti."]}}